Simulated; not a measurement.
{"formula": "Bi2SiO5", "space_group": "Cmc2_1", "property": "self-trapping of a carrier as a small polaron", "of": {"carrier": "electron"}, "method": {"name": "r²SCAN supercell at one k-point, searched from several distortions in PBEsol, with the carrier's self-interaction avoided by taking its energy from an orbital of the distorted, neutral cell and its forces from a run with a twentieth of it, and corrected for the cell's size", "program": "VASP 6.6.1, with our DFT code for the permittivities, and pydefect 0.10.1 for the correction", "known_error": "In 34 cases in oxides and halides, of which only three were free holes, it agreed with measurement on whether a carrier traps itself."}, "notes": ["A starting distortion around a single atom was calculated for Bi, and for no other element.", "Only a few of the crystal's bonds and sites were distorted, so a trap elsewhere isn't ruled out.", "The values leave out spin–orbit coupling.", "The remaining notes are on the crystal's structure and ground state.", "With spin–orbit coupling a gap in r²SCAN is usually too narrow, so it needn't be nearer the real one than the gap without."], "structure": {"cell": {"a": 15.236, "b": 5.49, "c": 5.34}, "sites": [["Bi", "8b", 0.1654, 0.2186, 0], ["Si", "4a", 0, 0.3223, 0.4382], ["O", "4a", 0, 0.4777, 0.7036], ["O", "8b", 0.0909, 0.1741, 0.4179], ["O", "8b", 0.2512, 0.4864, 0.2248]], "relaxed_in": "r²SCAN", "starting_structure": "a calculated one from the Materials Project"}, "values": {"trapping_energy_eV": 0.0}, "ground_state": {"method": "r²SCAN", "program": "our DFT code", "energy_above_hull_meV_per_atom": 11, "magnetic_order": "none"}, "notes_on_the_results": {"notes": ["The supercell has 64 atoms, and its images lie 9.7 Å apart. In that cell, at one mean-value k-point, away from Γ, VASP relaxed three starting distortions with PBEsol, in which none bound the electron, and then the likeliest of them with r²SCAN. In r²SCAN, at that k-point, the undistorted cell's lowest empty orbital is 75% on Bi and 25% on O, counting only what lies within spheres about the atoms, which would miss much of it if it is s-like.", "No self-trapped electron was found. Held on a single Bi (one with 6 O neighbours), it costs 0.28 eV more than a free electron at the conduction-band bottom, and is on the verge of spreading out. So the trapping energy is given as 0. A large polaron, wider than the cell, isn't ruled out.", "The remaining notes are on the crystal's structure and ground state.", "Without spin–orbit coupling, a wide gap in r²SCAN of an oxide of Bi is typically within about 10% of the measured edge of absorption."]}, "run_times": {"this_property": ["Our DFT code, r²SCAN DFPT Γ-point phonons, permittivity and Born charges with their ground state (16 atoms, 36 k-points, 36-point k-mesh for the density and further k-points of its own for the field's response): 72 s on 4 vCPUs (AMD EPYC 9R05).", "Our DFT code, r²SCAN DFPT Γ-point phonons with their ground state (16 atoms, 200 k-points): 54 s on 16 vCPUs (AMD EPYC).", "pydefect, finite-size charge corrections, 2 runs: 3 to 7 s each on 4 vCPUs (Intel Xeon)."]}}